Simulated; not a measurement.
{"formula": "Rb2MnF5", "space_group": "P4/mmm", "property": "orbital make-up of the electronic states", "method": {"name": "r²SCAN+U (U = 1.7 eV on Mn), with Löwdin's projections of the states", "program": "our DFT code", "known_error": "In our tests on eleven compounds of Cr to Ni, VASP's U, which acts on other orbitals than our DFT code's, gave the d states 1 to 9 points more of the valence edge, in one made the lowest empty state another band's, and moved the d states' centre up by up to 0.4 eV and the anion's p down by up to 0.6 in the five where those were compared, while another choice of orbitals often changes a share by 10 to 60% of itself."}, "notes": ["Our DFT code projects the states on free atoms' orbitals, made orthogonal by Löwdin's method, and our own script averages over energy, so counts and shares are approximate.", "A shell's centre is the mean energy of the middle 80% of its filled states, over all its element's atoms, and its marks are the means around their 10% and 90% points. Its count includes its share of the bonds, so a formally empty shell has one too.", "What a shell has below the lowest energy that is counted, as in the 2s bands of N, O and F, is left out, so its count can be short.", "Energies are from the valence-band top, and states are counted down to −12 eV, or −17 for Rb 4p. A shell may have gaps between its marks, so its centre is a mean and needn't be a level. Weight in a distant band can pull a mark far out, and the centre too.", "The U lowers the filled states of the shell that it acts on and raises the empty ones, so these figures depend on its size.", "The shares of the highest filled and the lowest empty state are means over any states that are degenerate with them. Those within 0.3 eV can differ, since a flatter band nearby can outweigh that state.", "The rest of the states lies in shells that aren't named, such as most elements' outer s, or in no orbital, as between the atoms. Most metals' empty p shells aren't projected on, so their neighbours' counts and shares take in part of that weight.", "These states are calculated without spin–orbit coupling, which would split Rb 4p.", "The remaining notes are on the crystal's structure and ground state.", "In our tests on five chlorides and bromides, the gap in r²SCAN with a U was up to 1.5 eV too narrow. We have tested no fluoride, whose gap may be several eV too narrow.", "r²SCAN+U can choose the wrong magnetic order, or give one to a crystal that really has none."], "caution": "The crystal's structure or ground state is in some doubt; see the notes after the results.", "values": {"filled_shells": {"Rb 4p": {"electrons_per_atom": 6.0, "centre_eV": -9.15, "lower_mark_eV": -9.3, "upper_mark_eV": -9.0}, "Mn 3d": {"electrons_per_atom": 4.8, "centre_eV": -3.51, "lower_mark_eV": -5.6, "upper_mark_eV": -0.7}, "F 2p": {"electrons_per_atom": 5.7, "centre_eV": -3.52, "lower_mark_eV": -5.1, "upper_mark_eV": -2.3}}, "shares_within_0.3_eV_of_the_valence_band_top_percent": {"Mn 3d": 59, "F 2p": 37, "the rest": 4}, "shares_within_0.3_eV_of_the_conduction_band_bottom_percent": {"Mn 3d": 63, "F 2p": 33, "the rest": 3}, "shares_of_the_highest_filled_state_percent": {"Mn 3d": 56, "F 2p": 41, "the rest": 3}, "shares_of_the_lowest_empty_state_percent": {"Mn 3d": 64, "F 2p": 33, "the rest": 4}}, "structure": {"cell": {"a": 6.032, "c": 4.155}, "sites": [["Rb", "2e", 0, 0.5, 0.5], ["Mn", "1a", 0, 0, 0], ["F", "1b", 0, 0, 0.5], ["F", "4j", 0.2187, 0.2187, 0]], "relaxed_in": "r²SCAN+U (U = 1.7 eV on Mn)", "starting_structure": "a calculated one from the Materials Project"}, "ground_state": {"method": "r²SCAN+U", "program": "our DFT code", "energy_above_hull_meV_per_atom": 0, "magnetic_order": "antiferromagnetic"}, "notes_on_the_results": {"notes": ["The highest energy at which Rb 4p holds most of the states is −8.89 eV, and the next band begins 3.10 eV above that.", "The remaining notes are on the crystal's structure and ground state.", "The electrons with a U may settle in several states, and this is the lowest that a search found in this cell."]}, "run_times": {"this_property": ["Our DFT code, r²SCAN+U single point with density of states (16 atoms, 5×5×5 k-mesh, 10×10×10 k-mesh for the density of states, spin-polarised): 22 s on 16 vCPUs (AMD EPYC)."]}}